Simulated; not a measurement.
{"formula": "RbAuI2", "space_group": "R-3m", "property": "orbital make-up of the electronic states", "method": {"name": "r²SCAN+rVV10, with Löwdin's projections of the states", "program": "our DFT code", "known_error": "In our tests on 61 crystals, our DFT code and VASP agreed within 0.05 eV on a centre and 1 point on a share nine times in ten, but another choice of orbitals often changes a share by 10 to 60% of itself, and typically moves a centre by 0.1 eV, or by 0.3 for an early metal's d and 0.7 for a metal's p."}, "notes": ["Our DFT code projects the states on free atoms' orbitals, made orthogonal by Löwdin's method, and our own script averages over energy, so counts and shares are approximate.", "A shell's centre is the mean energy of the middle 80% of its filled states, over all its element's atoms, and its marks are the means around their 10% and 90% points. Its count includes its share of the bonds, so a formally empty shell has one too.", "Energies are from the valence-band top, and states are counted down to −12 eV, or −17 for Rb 4p and I 5p. A shell may have gaps between its marks, so its centre is a mean and needn't be a level. Weight in a distant band can pull a mark far out, and the centre too.", "The shares of the highest filled and the lowest empty state are means over any states that are degenerate with them. Those within 0.3 eV can differ, since a flatter band nearby can outweigh that state.", "These states are calculated without spin–orbit coupling, which would split Au 5d, I 5p and Rb 4p.", "The remaining notes are on the crystal's structure and ground state.", "In our tests on compounds of Rh, Ir, Pd, Pt or Au with oxygen or a halogen, the gap in r²SCAN+rVV10 was typically 30 to 50% narrower than HSE06's, which may itself be too wide.", "With spin–orbit coupling a gap in r²SCAN+rVV10 is usually too narrow, so it needn't be nearer the real one than the gap without."], "caution": "Some of these results are doubtful; see the notes after them.", "structure": {"cell": {"a": 5.75, "c": 24.418}, "sites": [["Rb", "3a", 0, 0, 0], ["Au", "3b", 0, 0, 0.5], ["I", "6c", 0, 0, 0.3955]], "relaxed_in": "r²SCAN+rVV10", "starting_structure": "a calculated one from the Alexandria database"}, "values": {"filled_shells": {"Rb 4p": {"electrons_per_atom": 6.0, "centre_eV": -10.02, "lower_mark_eV": -10.1, "upper_mark_eV": -9.9}, "Au 5d": {"electrons_per_atom": 9.8, "centre_eV": -1.78, "lower_mark_eV": -3.3, "upper_mark_eV": -0.6}, "I 5p": {"electrons_per_atom": 5.5, "centre_eV": -1.36, "lower_mark_eV": -3.4, "upper_mark_eV": -0.2}}, "shares_within_0.3_eV_of_the_valence_band_top_percent": {"I 5p": 71, "Au 5d": 27, "the rest": 2}, "shares_within_0.3_eV_of_the_conduction_band_bottom_percent": {"I 5p": 20, "Au 5d": 7, "the rest": 73}, "shares_of_the_highest_filled_state_percent": {"I 5p": 74, "Au 5d": 25, "the rest": 1}, "shares_of_the_lowest_empty_state_percent": {"I 5p": 16, "Au 5d": 7, "the rest": 77}}, "ground_state": {"method": "r²SCAN+rVV10", "program": "our DFT code", "energy_above_hull_meV_per_atom": 169, "magnetic_order": "none"}, "notes_on_the_results": {"notes": ["The highest energy at which Rb 4p holds most of the states is −9.91 eV, and the next band begins 5.45 eV above that.", "The rest of the states lies in shells that aren't named, such as most elements' outer s, or in no orbital, as between the atoms. At the conduction-band bottom it is so large that the named shells are a poor description. Most metals' empty p shells aren't projected on, so their neighbours' counts and shares take in part of that weight.", "The remaining notes are on the crystal's structure and ground state.", "Another structure of this formula, one from our own calculations in space group I4/mcm, lies 127 meV per atom below the crystal."]}, "run_times": {"this_property": ["Our DFT code, r²SCAN+rVV10 single point with density of states (4 atoms, 5×5×5 k-mesh, 12×12×12 k-mesh for the density of states): 15 s on 16 vCPUs (Intel Xeon)."]}}